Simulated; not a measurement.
{"formula": "Sr4Ag2Mn3O8Se2", "space_group": "I4/mmm", "property": "magnetocrystalline anisotropy and orbital moments", "method": {"name": "r²SCAN with spin–orbit coupling, by second variation with a local stand-in for r²SCAN's exchange–correlation kernel in the spins' response", "program": "dft", "known_error": "On 20 ferromagnetic metals in our tests, given their measured structures and orders, it had the measured easy direction for 15 and the anisotropy constant within a factor of two for 10, but another order can reverse its sign."}, "notes": ["These values belong to the calculated collinear order, which may well not be the real one, and another order would have others.", "The finest k-mesh has 1,352 points, with 156 empty bands and a smearing of 0.1 eV.", "An element's sites are numbered as they come in the structure.", "The remaining notes are on the crystal's structure and ground state.", "Without a U, r²SCAN can turn an insulating oxide or halide with moments into a metal.", "r²SCAN can give a metal moments that are too large, or that the real one lacks, and can choose the wrong order."], "caution": "The crystal's structure or ground state is in some doubt; see the notes after the results.", "values": {"anisotropy_constant_MJ_per_m3": null}, "structure": {"cell": {"a": 3.909, "c": 36.598}, "sites": [["Ag", "4d", 0, 0.5, 0.25], ["Sr", "4e", 0, 0, 0.3454], ["Sr", "4e", 0, 0, 0.4496], ["Mn", "2a", 0, 0, 0], ["Mn", "4e", 0, 0, 0.104], ["O", "4c", 0, 0.5, 0], ["O", "4e", 0, 0, 0.0527], ["O", "8g", 0, 0.5, 0.1109], ["Se", "4e", 0, 0, 0.1964]], "relaxed_in": "r²SCAN", "starting_structure": "a calculated one from the Open Quantum Materials Database"}, "ground_state": {"method": "r²SCAN", "program": "dft", "energy_above_hull_meV_per_atom": 36, "magnetic_order": "ferromagnetic", "kind_of_order_is_decided_in_this_method": false}, "notes_on_the_results": {"notes": ["None of the figures below is given as a value, since it is an oxide or a halide that comes out as a metal, which is often false and then spoils the anisotropy.", "Spin–orbit coupling is added to the collinear state by second variation. In r²SCAN the spin moments within atomic spheres are Mn1 2.93, Mn2 3.11, O2 0.07 μB. The net spin moment gives μ₀M = 0.46 T.", "The easy axis comes out as c. Spins at right angles to it, along a, cost 0.164 meV per magnetic atom more, so K = 0.282 MJ/m³, to within about 0.001 from the k-points and their smearing.", "Orbital moments within atomic spheres, in second variation, with the spins along c and then along a, and positive where parallel to the atom's spin: Mn1 −0.018 and −0.016; Mn2 −0.020 and −0.011; O1 0.002 and 0.001; O2 0.000 and 0.003; O3 0.002 and 0.001 μB.", "The remaining notes are on the crystal's structure and ground state.", "The magnetic order is undecided, since the lowest states are too close to rank with confidence.", "The Mn ions lie on a symmetry axis and, by a rough count from the net moment, may have their d level partly filled, and no run started from a Jahn–Teller distortion that alternates from ion to ion. So r²SCAN could have missed a gap that needs such a distortion, or an order of the orbitals or charges."]}, "run_times": {"this_property": ["r²SCAN single point with force-theorem magnetic anisotropy, 2 runs (19 atoms, 169 k-points, spin-polarised): 35 s and 5.0 min (1,352-point k-mesh for the non-self-consistent bands) on 16 vCPUs.", "pymatgen, Ewald sums of magnetic dipoles: 1 s on 4 vCPUs (AMD EPYC).", "Together these used 89 vCPU-minutes."]}}